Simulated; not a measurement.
{"formula": "Li2TlCrF6", "space_group": "C2/c", "property": "magnetic ordering temperature, exchange couplings and magnons", "method": {"name": "r²SCAN+U (U = 1 eV on Cr) fit to collinear orders' energies, with a classical Monte Carlo", "program": "The DFT code and UppASD 6.0.2", "known_error": "On oxides and fluorides with a U it was mostly too low, and came within a quarter of the measured ordering temperature for 7 of 9 in our first test but only 1 of 11 in a second, where it gave 0.1 to 2 times the measured one, and it was far too high for a ferromagnetic iodide."}, "notes": ["These values belong to the calculated collinear order, which may well not be the real one, and another order would have others.", "The couplings are from the energies of collinear orders, with the relaxed crystal held. 16 runs were made, in cells of up to 40 atoms. The k-meshes have 18 to 36 points.", "The model leaves out anisotropy, which can hold a collinear order against a small gain.", "The Curie–Weiss temperature is much rougher than an ordering temperature, and can have the wrong sign where couplings compete.", "A coupling's neighbours are the number of such pairs that an atom of its first site has, on average.", "With the same couplings, quantum spins S would have mean-field and Curie–Weiss temperatures (S + 1)/S times as large as these classical ones.", "With a U the couplings and magnons may still be too strong. Classical spins order too low, which can hide that in the temperature.", "The values leave out spin–orbit coupling.", "The remaining notes are on the crystal's structure and ground state.", "In our tests on five chlorides and bromides, the gap in r²SCAN with a U was up to 1.5 eV too narrow. We have tested no fluoride, whose gap may be several eV too narrow.", "With spin–orbit coupling a gap in r²SCAN+U is usually too narrow, so it needn't be nearer the real one than the gap without.", "r²SCAN+U can choose the wrong magnetic order, or give one to a crystal that really has none."], "caution": "The crystal's structure or ground state is in some doubt; see the notes after the results.", "values": {"curie_temperature_K": null, "mean_field_temperature_K": null, "curie_weiss_temperature_K": 0.94, "model_keeps_the_order": false, "magnon_bandwidth_meV": null, "mean_spins_with_what_they_induce_μB": {"Cr": 3.0}, "chief_couplings": [{"pair": "Cr–Cr", "distance_Å": 5.0, "neighbours": 2, "J_meV": 0.04}, {"pair": "Cr–Cr", "distance_Å": 5.24, "neighbours": 2, "J_meV": 0.01}, {"pair": "Cr–Cr", "distance_Å": 5.28, "neighbours": 2, "J_meV": 0.02}, {"pair": "Cr–Cr", "distance_Å": 6.01, "neighbours": 2, "J_meV": 0.06}, {"pair": "Cr–Cr", "distance_Å": 6.68, "neighbours": 4, "J_meV": 0.0}, {"pair": "Cr–Cr", "distance_Å": 7.15, "neighbours": 2, "J_meV": -0.02}, {"pair": "Cr–Cr", "distance_Å": 8.27, "neighbours": 2, "J_meV": 0.0}]}, "structure": {"cell": {"a": 8.265, "b": 10.485, "c": 6.005, "beta": 90.48}, "sites": [["Li", "8f", 0.152, 0.1006, 0.1754], ["Tl", "4e", 0, 0.404, 0.25], ["Cr", "4e", 0, 0.8093, 0.25], ["F", "8f", 0.0557, 0.1829, 0.443], ["F", "8f", 0.15, 0.3227, 0.8212], ["F", "8f", 0.1564, 0.0603, 0.8231]], "relaxed_in": "r²SCAN+U (U = 1 eV on Cr)", "starting_structure": "a calculated one from the Alexandria database"}, "ground_state": {"method": "r²SCAN+U", "program": "dft", "energy_above_hull_meV_per_atom": 28, "magnetic_order": "ferromagnetic", "kind_of_order_is_decided_in_this_method": false}, "notes_on_the_results": {"notes": ["They are fitted to E = −Σ J e·e over pairs of unit vectors, so a positive J favours parallel spins. There are 7 couplings, out to 8.3 Å, which take in those of longer bonds. The fit misses the energies by 0.00 meV per spin, where those energies span 0.19 meV per spin.", "All of one atom's couplings add up to: Cr +0.24 meV.", "Cooled in UppASD, the model ends in a spiral with a period of about 29 Å, 0.01 meV per spin below this order. That gain is 6.6% of the cooled state's energy. In that state the Cr–Cr pairs at 5.28 Å that are parallel in this order have a mean cosine of +0.60, and the Cr–Cr pairs at 7.15 Å that are parallel in this order have a mean cosine of −0.48.", "In a classical Monte Carlo (UppASD) the cooled state orders at 0.61 K, against 1.0 K in mean field. Since that state isn't the collinear order that was calculated, neither of its temperatures is given as a value.", "The remaining notes are on the crystal's structure and ground state.", "The magnetic order is undecided, since the lowest states are too close to rank with confidence.", "The gap depends on the order: in r²SCAN+U and on the same k-points, another state, with opposed spins and no net moment, has a gap that is 0.22 eV wider."]}, "run_times": {"this_property": ["r²SCAN+U single point, 2 runs (20 atoms, 36 k-points, spin-polarised): 32 to 39 s each on 4 vCPUs (Intel Xeon).", "r²SCAN+U single point, 14 runs (40 atoms, spin-polarised): from 7 s (24 k-points) to 43 s (18 k-points) on 16 vCPUs, summing to 5.0 min.", "UppASD, classical Heisenberg Monte Carlo temperature scan with the model's ground state (2 spins and 16 couplings per cell, supercells of some thousands of spins): 29 s on 16 vCPUs (AMD EPYC).", "Together these used 92 vCPU-minutes."]}}